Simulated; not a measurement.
{"formula": "GaAlSb2", "space_group": "I-42d", "property": "point defect", "of": {"defect": "Mg on Ga's site"}, "method": {"name": "r²SCAN+rVV10 supercell at one k-point, searched from several starting structures in PBEsol, corrected for its size, and set against HSE06's band edges", "program": "VASP 6.6.1, with our DFT code for the band edges and the permittivity, and pydefect 0.10.1 for the correction", "known_error": "Twenty-four acceptors' levels were 0.26 eV from measured ones on average, and mostly too deep; formation energies were 0.5 eV off for Schottky and Frenkel pairs, nearly all in halides, and a like calculation of neutral oxygen vacancies was 0.8 eV off."}, "notes": ["Charges from +1 to −1 were calculated, in a supercell of 48 atoms whose images lie 11.5 Å apart. There, at one mean-value k-point, away from Γ, VASP relaxed six defect structures with PBEsol, and then, with r²SCAN+rVV10, the best at each charge that the defect held. A relaxation stops, often at its first step in the second functional, once it is predicted to gain under 4 meV more in the first or 8 meV in the second, and that gain is counted. One that runs out of steps may have up to 50 meV left. The size correction (after Kumagai and Oba) uses a static permittivity of 13.4 to 13.5 by axis.", "Only the nearest neighbours are listed, so longer bonds may be left out.", "The remaining notes are on the crystal's structure and ground state.", "Without spin–orbit coupling, a narrow gap in r²SCAN+rVV10 of a compound of Sb, Te, Hg or Tl can be too wide as well as too narrow.", "With spin–orbit coupling a gap in r²SCAN+rVV10 is usually too narrow, so it needn't be nearer the real one than the gap without."], "structure": {"cell": {"a": 6.141, "c": 12.228}, "sites": [["Ga", "4a", 0, 0, 0], ["Al", "4b", 0, 0, 0.5], ["Sb", "8d", 0.2476, 0.25, 0.125]], "relaxed_in": "r²SCAN+rVV10", "starting_structure": "a calculated one from the Alexandria database"}, "values": {"host_band_gap_eV": 1.42, "stable_charges": [0, -1], "transition_levels": [{"charges": "0/-1", "above_valence_band_eV": 0.02, "below_conduction_band_eV": 1.39, "kind": "shallow acceptor"}], "formation_energy_with_fermi_level_at_valence_band_top_eV": {"0": 0.86, "-1": 0.88}, "formation_energy_with_fermi_level_in_mid_gap_eV": 0.18, "growth_for_these_energies": {"favours_the_defect": "most", "chemical_potentials_from_elements_at_0_K_eV": {"Mg": -0.82, "Ga": -0.41}, "in_equilibrium_with": ["elemental Sb", "solid AlSb from the Materials Project", "solid Mg₃Sb₂ from the Materials Project"]}}, "ground_state": {"method": "r²SCAN+rVV10", "program": "our DFT code", "energy_above_hull_meV_per_atom": 3, "magnetic_order": "none"}, "notes_on_the_results": {"notes": ["Aligned by the mean electrostatic potential, HSE06's valence-band top lies 0.17 eV below r²SCAN+rVV10's, and its conduction-band bottom 0.16 eV above r²SCAN+rVV10's, whose gap is 1.08 eV with the supercell's settings. These values leave out spin–orbit coupling, which narrows the ground state's gap by 0.21 eV. Unless it is said below, a deep level stays put while those edges move, so its depth changes by that edge's shift.", "The level (0/−1) is shallow: no deeper state of its hole was found by a search that began in PBEsol, and a hydrogen-like model with a calculated band mass of 0.32 free-electron masses binds it by roughly 0.024 eV.", "At a charge of −1, it has 4 Sb at 2.73 Å, where Ga had 4 Sb at 2.65 Å.", "These energies put the crystal 3 meV per atom above its competing phases of other formulas, which is within the functional's error, so it is taken as level with them, which narrows the chemical potentials' range or fixes them.", "With the Fermi level less than 0.53 eV below the conduction-band bottom its energy is below zero, so it would form until it had pushed the Fermi level back."]}, "run_times": {"this_property": ["Our DFT code, r²SCAN single point, 2 runs (8 atoms): 7 s (36 k-points) and 7 s (200 k-points) on 4 vCPUs (AMD EPYC).", "Our DFT code, r²SCAN single point with band energies, 3 runs (8 atoms): from 7 s (75 k-points, bands at 4 k-points) to 10 s (36 k-points, bands at 49 k-points) on 4 vCPUs (AMD EPYC), summing to 25 s.", "Our DFT code, HSE06 single point with band energies (8 atoms, 75 k-points, bands at 5 k-points): 89 s on 16 vCPUs (AMD EPYC).", "Our DFT code, r²SCAN DFPT Γ-point phonons, permittivity and Born charges with their ground state (8 atoms, 5×5×5 k-mesh, 9×9×9 k-mesh for the density and further k-points of its own for the field's response): 80 s on 16 vCPUs (AMD EPYC).", "pydefect, finite-size charge corrections, 5 runs: 2 to 3 s each on 4 vCPUs (Intel Xeon), summing to 11 s.", "Its runs, timed or not, include those on the perfect crystal, and any on an element, but not those behind its hull of competing phases."]}}